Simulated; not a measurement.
{"formula": "Hf2CoRh", "space_group": "P4/mmm", "property": "magnetic ground state among collinear orders", "method": {"name": "r²SCAN", "program": "dft", "known_error": "On metals of V to Ni other than oxides and halides in our tests, it told rightly whether a magnet has a net moment or is an antiferromagnet in 82 of 96, made strong magnets' net moments 14% too large on average, and gave moments to 13 of 22 that have no magnetic order. Its competing phases and elements may have used any of our builds. Put on one zero, their energies agreed within 0.13 meV per atom in nine of ten, but about one magnetic run in fifty ended in another state."}, "notes": ["The moments are spins alone, and a site's is that within a sphere whose radius is about 0.4 of its atom's shortest bond.", "The values with spin–orbit coupling rest on a further run, with no atom moved and the spins started along c. All the others leave it out.", "r²SCAN puts the magnetic metals Cr, Fe and Co too low in energy beside many of their compounds, so one that has been made can seem unstable, most of all where that element is among its competing phases.", "Plain r²SCAN's moments in the antiferromagnetic metals that we tested were about right where the measured ones are large, but 1 to 2 μB too high where those are about 2 μB or less. Plain r²SCAN also gives moments, small or large, to many metals that have no magnetic order."], "caution": "Some of these results are doubtful; see the notes after them.", "values": {"magnetic_order": "antiferromagnetic", "kind_of_order_is_decided_in_this_method": true, "net_moment_μB_per_formula_unit": 0.0, "site_moments_μB": {"Hf": [0.07, -0.07], "Co": [1.56, -1.56]}, "with_spin_orbit": {"sizes_of_spin_moments_μB": {"Co": 1.57}}, "without_it_on_the_same_k_points": {"sizes_of_spin_moments_μB": {"Co": 1.57}}, "list_of_orders": [{"order": "parallel spins", "energy_meV_per_magnetic_atom": 0}, {"order": "the ground state's order (spins opposed in none of the Co–Co pairs at 3.22 Å, none at 4.55 Å, all at 6.41 Å and none at 6.44 Å)", "energy_meV_per_magnetic_atom": 10.0}, {"order": "spins opposed in half of the Co–Co pairs at 3.22 Å, half at 4.55 Å, none at 6.41 Å and all at 6.44 Å", "energy_meV_per_magnetic_atom": 32}, {"order": "spins opposed in all of the Co–Co pairs at 3.22 Å, none at 4.55 Å, none at 6.41 Å and none at 6.44 Å", "energy_meV_per_magnetic_atom": 70}]}, "structure": {"cell": {"a": 3.19, "c": 6.523}, "sites": [["Hf", "2g", 0, 0, 0.2422], ["Co", "1c", 0.5, 0.5, 0], ["Rh", "1d", 0.5, 0.5, 0.5]], "relaxed_in": "r²SCAN", "starting_structure": "a calculated one from the Alexandria database"}, "ground_state": {"method": "r²SCAN", "program": "dft", "energy_above_hull_meV_per_atom": 25}, "notes_on_the_results": {"notes": ["By their coarse meshes of k-points, the list's energies can be several meV off.", "Spins are parallel out to 6.38 Å, and opposed in all of the Co–Co pairs at 6.52 Å and in none at 7.13 Å. The spins form alternating (001) layers, 6.5 Å apart.", "This is the lowest state found from eight collinear starts. The list's distances and energies, per Co, are from rougher runs with fewer k-points, on the structure relaxed from parallel spins. With the two compared states relaxed and with the full k-points, this state lies 6.5 meV per Co below parallel spins. The list leaves out further states, from +70 up.", "This order ends lower than in the list, after a relaxation that strains the crystal by up to 1.8%."]}}